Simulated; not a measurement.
{"formula": "ZrRh", "space_group": "Pnma", "property": "dilute substitutional solute", "of": {"solute": "Mn"}, "method": {"name": "r²SCAN supercell, relaxed in a fixed cell and corrected for its strain", "program": "dft", "known_error": "In pure non-magnetic metals, plain r²SCAN missed 22 measured heats of solution by 0.13 eV on average and up to 0.5, 32 changes of volume by 0.6 Å³ and up to 3.8, with transition metals' the worst, and 18 bindings with a vacancy by 0.07 eV and up to 0.2, and all three heats at saturation were 0.3 to 0.7 eV too high; no compound was checked."}, "notes": ["One atom of Mn took the place of one of Rh or Zr in a supercell of 64 atoms that repeats every 10.9 Å, and the atoms were relaxed in the fixed cell. Each of two unlike sites was calculated."], "structure": {"cell": {"a": 6.147, "b": 4.475, "c": 5.261}, "sites": [["Zr", "4c", 0.1764, 0.25, 0.1409], ["Rh", "4c", 0.0467, 0.25, 0.67]], "relaxed_in": "r²SCAN", "starting_structure": "a calculated one from the Materials Project"}, "values": {"replaces": "Rh", "heat_of_solution_from_its_element_eV": 0.42, "chemical_potential_of_the_replaced_atom_for_that_heat_from_its_element_eV": -1.72, "heat_of_solution_at_saturation_eV": 0.66, "change_of_volume_Å3_per_solute_atom": 2.0, "solute_moment_μB": 3.5}, "ground_state": {"method": "r²SCAN", "program": "dft", "energy_above_hull_meV_per_atom": 0, "magnetic_order": "none"}, "notes_on_the_results": {"notes": ["Its heat of solution on Rh is 0.42 eV, counted from antiferromagnetic δ-Mn (space group Im-3m, lower in r²SCAN than its usual form). That is for the growth of the host that favours the solute most, with a chemical potential, counted from the element at 0 K, of −1.72 eV for Rh, in equilibrium with solid Zr₇Rh₃ from Alexandria. The heat would be 0.45 eV on Zr, in the growth that favours each. So those differences needn't be site preferences. The Mn prefers the site of Rh to that of Zr by 0.85 eV where the host is grown poorest in Rh, and the site of Zr to that of Rh by 0.79 eV where it is poorest in Zr. At saturation the heat on Rh is 0.66 eV, with chemical potentials, counted from the elements at 0 K, of −0.26 eV for Mn and −1.74 eV for Rh, in equilibrium with elemental Zr and solid ZrMn₂ from the Materials Project. The higher the heat at saturation, the less dissolves.", "With the Mn on Rh, relaxing moves the nearest atoms: 7 Zr by 0.04 Å outwards on average; 2 Rh by 0.07 Å inwards. The Mn ends 0.15 Å off the site, and as nearest neighbours has 7 Zr at 2.75 to 2.88 Å and 4 Rh at 2.76 to 3.18 Å. By the cell's stress and the host's bulk modulus, each atom of Mn would swell the crystal by 2.0 Å³, or 11% of a mean atom's volume. The Mn has a moment of 3.54 μB. A real solute's may fluctuate or be screened, which this calculation can't show, and its size and heat depend on it. The cell has a net moment of 2.84 μB, along the solute's. The host's largest moments, up to 0.13 μB, are on 1 Zr at 2.6 Å from the solute's site.", "On Zr the Mn would change the volume by −5.9 Å³, has a moment of 4.10 μB, and has 7 Rh at 2.69 to 2.82 Å and 2 Zr at 3.18 to 3.21 Å.", "No site between the atoms was calculated. Each cell was relaxed again after the Mn had been pushed 0.3 Å off its place, so that no symmetry could hold it. That gained no more than 0.02 eV. A lower form may still have been missed. Zero-point motion and the entropy of vibrations are left out."]}, "run_times": {"this_property": ["Choice of a supercell: 2 s on 16 vCPUs (AMD EPYC).", "r²SCAN single point, 7 runs: from 13 s (8 atoms, 1,512 k-points) to 9.3 min (64 atoms, 189 k-points, spin-polarised) on 16 vCPUs (AMD EPYC), summing to 22 min.", "r²SCAN relaxation in a fixed cell, 8 runs (64 atoms, 16 k-points): from 51 s (4 steps) to 3.7 min (spin-polarised, 6 steps) on 16 vCPUs (AMD EPYC), summing to 17 min.", "Together these used 10 vCPU-hours.", "Its runs, timed or not, include those on the perfect crystal, but not any shared ones behind its elements' energies and its competing phases."]}}